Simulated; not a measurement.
{"formula": "MnCoIr2", "space_group": "I-4m2", "property": "orbital make-up of the electronic states", "method": {"name": "r²SCAN, with Löwdin's projections of the states", "program": "our DFT code", "known_error": "In our tests on 61 crystals, our DFT code and VASP agreed within 0.05 eV on a centre and 1 point on a share nine times in ten, but another choice of orbitals often changes a share by 10 to 60% of itself, and typically moves a centre by 0.1 eV, or by 0.3 for an early metal's d and 0.7 for a metal's p."}, "notes": ["Our DFT code projects the states on free atoms' orbitals, made orthogonal by Löwdin's method, and our own script averages over energy, so counts and shares are approximate.", "A shell's centre is the mean energy of the middle 80% of its filled states, over all its element's atoms, and its marks are the means around their 10% and 90% points. Its count includes its share of the bonds, so a formally empty shell has one too.", "Energies are from the Fermi level, and states are counted down to −12 eV. A shell may have gaps between its marks, so its centre is a mean and needn't be a level. Weight in a distant band can pull a mark far out, and the centre too.", "Densities of states are of both spins, and are converged to about 5%, except beside narrow peaks and in dips. Those at the Fermi level are averaged over about 0.1 eV, so beside a steep edge they take in its tail.", "The rest of the states lies in shells that aren't named, such as most elements' outer s, or in no orbital, as between the atoms. Most metals' empty p shells aren't projected on, so their neighbours' counts and shares take in part of that weight.", "These states are calculated without spin–orbit coupling, which would split Ir 5d.", "The remaining notes are on the crystal's structure and ground state.", "r²SCAN puts the magnetic metals Cr, Fe and Co too low in energy beside many of their compounds, so one that has been made can seem unstable, most of all where that element is among its competing phases.", "A non-collinear magnetic order, of which none was calculated, may be lower.", "r²SCAN can give a metal moments that are too large, or that the real one lacks, and can choose the wrong order."], "caution": "The crystal's structure or ground state is in some doubt; see the notes after the results.", "structure": {"cell": {"a": 3.701, "c": 7.702}, "sites": [["Mn", "2a", 0, 0, 0], ["Co", "2c", 0, 0.5, 0.25], ["Ir", "2b", 0, 0, 0.5], ["Ir", "2d", 0, 0.5, 0.75]], "relaxed_in": "r²SCAN", "starting_structure": "a calculated one from the Alexandria database"}, "values": {"filled_shells": {"Mn 3d": {"electrons_per_atom": 5.6, "centre_eV": -3.0, "lower_mark_eV": -5.5, "upper_mark_eV": -1.0}, "Co 3d": {"electrons_per_atom": 7.7, "centre_eV": -2.66, "lower_mark_eV": -5.1, "upper_mark_eV": -0.7}, "Ir 5d": {"electrons_per_atom": 8.0, "centre_eV": -3.64, "lower_mark_eV": -6.0, "upper_mark_eV": -0.9}}, "states_at_the_fermi_level_per_eV_per_atom": 0.98, "mean_states_per_eV_per_atom_in_ranges_from_the_fermi_level": {"−1.5 to 0 eV": 1.03, "−0.3 to 0 eV": 0.96, "0 to 0.3 eV": 0.99, "0 to 1.5 eV": 0.87}, "shares_at_the_fermi_level_percent": {"Ir 5d": 46, "Co 3d": 33, "Mn 3d": 13, "the rest": 8}, "states_at_the_fermi_level_per_eV_per_atom_of_its_element": {"Mn 3d": 0.51, "Co 3d": 1.3, "Ir 5d": 0.9}}, "ground_state": {"method": "r²SCAN", "program": "our DFT code", "energy_above_hull_meV_per_atom": 119, "magnetic_order": "antiferromagnetic"}, "notes_on_the_results": {"notes": ["Within 1.5 eV of the Fermi level the density of states, per eV and atom and averaged over about 0.1 eV, is highest (1.39) at the lower end of that range. Within 1.5 eV of the Fermi level it is lowest (0.58) at +1.40 eV.", "The remaining notes are on the crystal's structure and ground state.", "In its magnetic order, a distortion strains the crystal by up to 2.2% and shifts atoms by up to 0.03 Å, which is averaged out in the structure that is given."]}, "run_times": {"this_property": ["Our DFT code, r²SCAN single point with density of states (8 atoms, 450 k-points, 2,754-point k-mesh for the density of states, spin-polarised): 2.3 min on 16 vCPUs (Intel Xeon)."]}}